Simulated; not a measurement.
{"formula": "Na2NpMoO6", "space_group": "P2_1/c", "property": "band gap", "method": {"name": "HSE06, without phonons or spin–orbit coupling", "program": "dft", "known_error": "We have no test on such magnets, and in our tests on four magnetic dioxides of actinides HSE06 missed the measured gap by 0.3 eV on average."}, "notes": ["Whether the gap is direct is judged in the zone of the magnetic cell, which is twice as large as the crystal's primitive cell and folds its bands.", "Spin–orbit coupling, which is left out, splits a partly filled f shell, and may change this gap markedly.", "The remaining notes are on the crystal's structure and ground state.", "A partly filled 5f shell has several states in r²SCAN, and a calculation can end in one that is up to 0.1 eV per atom above the lowest, with another gap and another ranking of the magnetic orders.", "The ground state's moments on neptunium are the spins alone, without the orbital moments that spin–orbit coupling brings. The real moments on neptunium, and their order, may be quite different, or they may vanish.", "r²SCAN puts the filled 5f levels of neptunium too high and the empty ones too low, so the real gap may be much wider than r²SCAN's, as it was by 1.5 to 2 eV in our tests of three dioxides.", "r²SCAN can choose the wrong magnetic order, or give one to a crystal that really has none."], "caution": "The crystal's structure or ground state is in some doubt; see the notes after the results.", "values": {"band_gap_eV": 1.71, "gap_type": "direct", "least_direct_gap_eV": 1.71, "band_gap_with_spin_orbit_eV": null}, "structure": {"cell": {"a": 5.575, "b": 5.713, "c": 9.765, "beta": 125.12}, "sites": [["Na", "4e", 0.2397, 0.039, 0.7491], ["Np", "2a", 0, 0, 0], ["Mo", "2d", 0.5, 0, 0.5], ["O", "4e", 0.1757, 0.1881, 0.455], ["O", "4e", 0.2663, 0.7225, 0.4496], ["O", "4e", 0.359, 0.0282, 0.2683]], "relaxed_in": "r²SCAN", "starting_structure": "a calculated one from the Alexandria database"}, "ground_state": {"method": "r²SCAN", "program": "dft", "energy_above_hull_meV_per_atom": 138, "band_gap_eV": 0.56, "band_gap_with_spin_orbit_eV": 0.44, "magnetic_order": "antiferromagnetic"}, "notes_on_the_results": {"notes": ["HSE06 with spin–orbit coupling isn't set up here for magnets. The change that the coupling makes in r²SCAN would leave a gap of 1.59 eV, but what it does to this partly filled shell there needn't hold in HSE06.", "The remaining notes are on the crystal's structure and ground state.", "The ground state's band edges weren't searched for again with spin–orbit coupling, so its gap with that may be too wide."]}, "run_times": {"this_property": ["HSE06 single point with band energies, 2 runs (40 atoms, 18 k-points, bands at 9 k-points, spin-polarised): 21 to 27 min each on 32 vCPUs (Intel Xeon).", "PBEsol+U single point, 2 runs (40 atoms, 9 k-points, spin-polarised): 37 s to 7.8 min each on 4 vCPUs (Intel Xeon).", "PBEsol+U search for the lowest filling of the orbitals (40 atoms, 9 k-points, spin-polarised, light settings): 9.8 min on 4 vCPUs (Intel Xeon).", "Together these used 27 vCPU-hours."]}}